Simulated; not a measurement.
{"formula": "Cs3AuF6", "space_group": "P4/mnc", "property": "electric field gradients and quadrupole couplings", "method": {"name": "r²SCAN", "program": "dft", "known_error": "These runs use's own PAW data, which differ from the ground state's."}, "notes": ["The gradients are for atoms at rest. Vzz is the tensor's principal value of largest size. A coupling is the size of eQVzz/h, for the isotope's tabulated quadrupole moment Q (Stone, IAEA, INDC(NDS)-0833, 2021). A site's number counts its element's sites in the structure's order.", "Spin–orbit coupling is left out, which can move the gradients at and beside Au. In our tests it moved some heavy elements' by next to nothing, and Bi's in Bi₂Se₃ by over half.", "The remaining notes are on the crystal's structure and ground state.", "In our tests on compounds of Rh, Ir, Pd, Pt or Au with oxygen or a halogen, the gap in r²SCAN was typically 30 to 50% narrower than HSE06's, which may itself be too wide."], "values": {"sites": {"Cs1": {"Vzz_1e21_V_per_m2": -9.98, "asymmetry": 0.0, "isotope": "133Cs", "quadrupole_coupling_size_MHz": 0.828, "highest_NQR_line_MHz": 0.177}, "Cs2": {"Vzz_1e21_V_per_m2": -2.36, "asymmetry": 0.77, "isotope": "133Cs", "quadrupole_coupling_size_MHz": 0.196, "highest_NQR_line_MHz": 0.039}, "Au": {"Vzz_1e21_V_per_m2": -29.0, "asymmetry": 0.0, "Vzz_axis": "along c", "isotope": "197Au", "quadrupole_coupling_size_MHz": 383, "highest_NQR_line_MHz": 192}, "F1": {"Vzz_1e21_V_per_m2": -0.056, "asymmetry": 0.0}, "F2": {"Vzz_1e21_V_per_m2": 21.2, "asymmetry": 0.03}}}, "structure": {"cell": {"a": 6.268, "c": 11.473}, "sites": [["Cs", "2a", 0, 0, 0], ["Cs", "4d", 0, 0.5, 0.25], ["Au", "2b", 0, 0, 0.5], ["F", "4e", 0, 0, 0.2489], ["F", "8h", 0.1976, 0.4391, 0]], "relaxed_in": "r²SCAN", "starting_structure": "a calculated one from the Alexandria database"}, "ground_state": {"method": "r²SCAN", "program": "dft", "energy_above_hull_meV_per_atom": 15, "magnetic_order": "none"}, "notes_on_the_results": {"notes": ["By Löwdin's projections in the DFT code, Au's d orbitals hold 8.83 electrons, and dxy + dx²−y² − (dxz + dyz)/2 − dz² is −0.91, with z along the axis of Vzz. These counts move charge from anions to cations, so they compare only between sites with like neighbours, and to about 0.03 electron. A positive imbalance makes Vzz more positive, but uneven p orbitals, which aren't counted, often outweigh it.", "The gradient at Au is less sure than the known error says. Those of linear gold(I) were 11 to 38% too small, and those of square-planar gold(III) up to 1.9 mm/s off, most of all where the measured one is near zero."]}, "run_times": {"this_property": ["r²SCAN single point with electric field gradients (20 atoms, 100 k-points): 30 s on 4 vCPUs (Intel Xeon).", "r²SCAN single point (20 atoms, 100 k-points): 29 s on 4 vCPUs (Intel Xeon).", "Together these used 3.9 vCPU-minutes."]}}